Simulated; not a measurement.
{"title": "Selective deposition: binding and first reactions of Si₂H₆ [disilane] on bare Si₀.₅Ge₀.₅(100), with buckled dimers (p(2×2))", "notation": "A star marks what is bound to the surface. SiH₃ is silyl.", "series": [{"series": "Selective deposition: Si₂H₆ [disilane] on each surface", "what_changes": "the surface"}, {"series": "Selective deposition: each precursor on bare Si₀.₅Ge₀.₅(100), with buckled dimers (p(2×2))", "what_changes": "the precursor"}], "method": {"slab": "The slab was cut from the bulk crystal, with 7 atomic layers and an H-capped back. The lowest 2 layers and their H are held. For this record DFT relaxed all but the 32 held atoms of the slab's 72 (Ge₂₈Si₂₈H₁₆), in a periodic cell of 11.07 by 11.07 Å at 90° (1.22 nm²) that is 27.5 Å high.", "dft": "Plane-wave PAW DFT, with a cutoff of 510 eV (around which the plane waves fade out), a 2×2 mesh of k-points shifted from Γ by 0.5 and 0.5 of a step, Gaussian smearing of 0.01 eV and a dipole correction. Each gas is one molecule in a box, at the same cutoff. Structures were converged on r²SCAN+rVV10's own forces, to 0.03 eV/Å unless a doubt says otherwise, by our optimiser, in which a learned potential only chooses the next point. Each energy is then a single point with a search for lower electronic states, magnetic ones included. The values in HSE06-D3(BJ), optB88-vdW and rev-vdW-DF2 are such single points on r²SCAN+rVV10's structures, and not those methods' own minima or saddles. ωB97M-V was run only where r²SCAN+rVV10 gives the slab a gap of over 1.2 eV in all the states concerned.", "search_for_poses": "Poses of the whole molecule were proposed by the learned potential PET-MAD-S 1.6.0 and another learned potential, from 240 starts and by brief heating. DFT relaxed 9 of the lowest. The bound state is the lowest that stayed whole, of those and of the reactions' own starts, and a lower one may exist.", "search_for_reactions": "The sorts of reaction were chosen by rule, from the molecule's groups and the face's sites. Each was searched with the potential PET-MAD (PET-MAD-S 1.6, learned from r²SCAN without spin), with D3(BJ) added, from many docked starts at a few sites of each kind and from the lowest poses, by climbing from half-made bonds and by driving them. A second search with a learned potential proposed further paths. DFT followed the likeliest paths of the likeliest sorts, going by their tops and by how firmly their products are held. A product is its own path's, and a lower one may lie at another site. A saddle has a negative curvature in DFT, and was followed down on both sides. No barrier was searched for between the gas, the bound state and a path's own start. A lower path, or another reaction altogether, may exist.", "warnings": "The optimiser's points go through the program's interface for dynamics, which can warn of a trajectory's energy whenever the search jumps to an unrelated structure. A real change of electronic state at a given structure shows against its single point, and is then listed as a doubt.", "states": "All of these are r²SCAN+rVV10's, unless a key names another method. An atom's number is its place in the cell, and a bonded neighbour is any atom within about 1.3 times the sum of the covalent radii, which at a saddle can be a mere contact. Energies count from the surface before the step, with any arriving gas far away. An imaginary wavenumber is from DFT's curvature along a direction that the optimiser's model gave, so its size is a lower limit. Bader's charges are left out where their basins were doubtful, and on a slab with covalent bonds between like atoms, where their signs can mislead. Löwdin's are on another scale, and are too positive by the electrons that their orbitals miss, as their mean shows. A slab's gap and edges are those of the whole thin slab at its k-points, surface states and underside included, so they aren't the material's own. Those points omit Γ, so they can overstate even the slab's gap, and serve only to compare states. Where a molecule has no bound empty level, its LUMO is a state of its box. The dipole is the whole cell's, and is positive where its positive end is on top. Lists of vibrations hold the other atoms still, and so can give a smaller imaginary one. Positions are those of the molecule and the atoms that hold it, with the vacuum along +z."}, "known_errors": ["This method's transition states missed our check against measurements: r²SCAN+rVV10 put 18 of 19, mostly of small molecules on silicon and metals, lower against the gas than experiments do, and was off by 0.38 eV on average (76% of their mean size, or 3.7 decades in a rate at 250 °C), and rev-vdW-DF2 by 0.30 eV (59%). A second check judged r²SCAN+rVV10's mean errors by pass marks that we fixed beforehand. Its measurements are mostly of small molecules, and its desorptions mostly of weakly bound ones, near 200 K. The 55 free-energy barriers to desorption from metals were 22% off, mostly too high, which passes, but is no better than guessing one value for all (rev-vdW-DF2 was 30% off, mostly too low, and misses). Without Au and Ag r²SCAN+rVV10's error is 32%, which would miss. The 31 on bare oxides and graphite were 18% off, which passes (rev-vdW-DF2 was 29% off, and misses). The 20 prefactors of desorption were 1.5 decades off, mostly too high, which only just passes, but is no better than guessing one value for all. The 16 free-energy barriers to a first reaction on metals were 26% off, mostly too low, which misses (rev-vdW-DF2 was 26% off, mostly too low, and misses). The 14 free-energy barriers to a layer's decomposition on metals were 51% off, mostly too high, which misses, and is no better than guessing one value for all (rev-vdW-DF2 was 50% off, and misses). The worst was four times too high, in a perfect layer that left its fragments no free site, and 3 more layers gave no value. The 10 chances that a precursor reacts at a collision were 4.2 decades off, too high in 8, which misses, and is no better than guessing one value for all (rev-vdW-DF2 was 4.0 decades off, too high in 8, and misses). About half of those references are our estimates from the dose that saturates a face, whereas the calculation is for its best site. The 12 chances that H₂ or CH₄ reacts at a collision with a metal were 1.6 decades off, too high in 12, which passes (rev-vdW-DF2 was 1.0 decades off, too high in 10, and passes). The 43 full layers' densities were 27% off, which misses. On metals the outcome was right for 42 of 43 molecules that react on heating, and 18 of 27 that leave whole, which misses. Another 5 of its slowest cases hadn't ended. No rate was checked for a precursor of Mo, Ru or Hf, on a native oxide, or for any precursor on a layer.", "In r²SCAN+rVV10, 39 bound states moved by 0.02 eV on average (1% of the binding), and by 0.2 eV at most. The tops of 34 fastest reactions moved by 0.11 eV (11% of the barrier): four were lower by 0.1 to 0.5 eV, and three were higher, the worst by 0.8 and 1.2 eV. Once a slower reaction's top fell by 0.5 eV, which made it the fastest. Both searches share their potentials and their rules for sites, so they can miss the same path.", "Outside the rates, energies are electronic ones, extrapolated to no smearing, with no zero-point, thermal or entropy terms and no spin–orbit coupling. They hold for this slab and coverage, and the slab's size wasn't varied for this case.", "The face is one ideal slab, without steps, defects or impurities other than any that its description names, and it carries one such molecule in each cell.", "These are calculated steps on ideal slabs, and no forecast of whether or where a film grows, even where the methods agree. A rule that we built on such steps called 22 of 50 published cases of selective deposition rightly (44%), where always saying “no selectivity” gets 25."], "doubts": ["The alloy is one random arrangement, with each layer half Ge and every dimer Si–Ge, whereas Ge gathers at a real face.", "Scissions were searched for within a row of dimers. One across the trough between two rows is given only if a pose fell that way, and its top might be lower, as one molecule's was by 0.25 eV."], "binding": {"value": {"quantity": "adsorption energy, which is negative where it binds. With its sign turned it's the barrier to desorption, if none lies in the way of adsorption", "eV": {"r²SCAN+rVV10": -0.63, "HSE06-D3(BJ)": -0.82, "optB88-vdW": -0.61, "rev-vdW-DF2": -0.53}, "agreement": "The slab's 4 methods with dispersion agree on the sign, and span 0.29 eV, or 46% of r²SCAN+rVV10's value."}, "relaxed_poses_above_the_lowest_in_r²SCAN+rVV10_eV": "0.00 (it reacted), 0.00 (it reacted), 0.36 (it reacted), 0.38 (it reacted), 0.40 (it reacted), 0.43 (it reacted), 0.45 (it reacted), 1.57, 1.60. These are the relaxations' own energies, before any search for a lower magnetic state.", "held_by": "one of its H, which bridges to the face's Si", "shortest_distances_Å": {"its H to the face's Si": 1.78}, "its_most_stretched_bond": "Si–H, by 5%", "states": {"the surface alone": {"bonded_neighbours_Å": {"Si51": "Si43 2.32, Ge44 2.36, Ge56 2.45"}, "loewdin_charges_e": {"Si51": 0.27, "mean of all atoms": 0.04}, "gap_eV": {"r²SCAN+rVV10": 0.57, "HSE06-D3(BJ)": 0.92}, "band_edges_from_the_vacuum_eV": {"r²SCAN+rVV10": {"highest_filled": -5.3, "lowest_empty": -4.73}, "HSE06-D3(BJ)": {"highest_filled": -5.44, "lowest_empty": -4.52}}, "dipole_e_Å": -0.2}, "the free molecule": {"bonded_neighbours_Å": {"Si73": "H74 1.48, H75 1.48, H76 1.48, Si77 2.33", "H75": "Si73 1.48"}, "loewdin_charges_e": {"Si73": 0.4, "H75": -0.07, "mean of all atoms": 0.05}, "homo_lumo_gap_eV": {"r²SCAN+rVV10": 7.19, "HSE06-D3(BJ)": 7.47}}, "the bound molecule": {"bonded_neighbours_Å": {"Si51": "H75 1.78, Si43 2.34, Ge44 2.40, Ge56 2.50", "Si73": "H76 1.48, H74 1.48, H75 1.56, Si77 2.34", "H75": "Si73 1.56, Si51 1.78"}, "loewdin_charges_e": {"Si51": 0.26, "Si73": 0.49, "H75": -0.08, "mean of all atoms": 0.04}, "gap_eV": {"r²SCAN+rVV10": 0.62, "HSE06-D3(BJ)": 0.98}, "dipole_e_Å": 0.12}}, "vibrations": {"method": "r²SCAN+rVV10, harmonic, with imaginary wavenumbers written as negative", "moving_atoms": "H6Si3", "zero_point_energy_less_the_reactants_eV": 0.02, "wavenumbers_per_cm": [2249, 2228, 2223, 2213, 2208, 1775, 1013, 925, 912, 904, 853, 760, 627, 577, 466, 431, 385, 349, 334, 298, 211, 201, 122, 71, 69, 53, 39]}, "positions_Å": "Si43 4.02 9.73 13.83; Ge44 6.93 12.58 13.99; Si51 4.87 11.68 14.81; Ge56 3.09 13.27 15.55; Si73 6.00 10.03 17.15; H74 5.17 9.75 18.35; H75 5.22 11.22 16.50; H76 5.92 8.91 16.19; Si77 8.13 10.85 17.68; H78 7.93 12.09 18.48; H79 8.90 11.16 16.45; H80 8.83 9.83 18.49"}, "notes_on_the_binding": ["HSE06-D3(BJ)'s values are less sure, since the program warned of the surface alone and the bound molecule (dispersion reference change)."], "reactions": [{"sort": "scission of its Si–H bond", "equation": "Si₂H₆ → SiH₂(SiH₃)* + H*", "reacting_bonds": {"where_the_path's_search_began": "with the molecule's Si brought to a Ge atom bonded to one Ge and two Si, and its H to a Si atom bonded to one Ge and two Si", "bonds_to_form": ["Si73–Ge56", "H75–Si55"], "bonds_to_break": ["Si73–H75"]}, "outcome": "One saddle was found on the path.", "values": [{"quantity": "barrier, from the bound molecule to the highest saddle", "eV": {"r²SCAN+rVV10": 0.19, "HSE06-D3(BJ)": 0.32, "optB88-vdW": 0.34, "rev-vdW-DF2": 0.27}, "agreement": "The slab's 4 methods with dispersion span 0.15 eV, or 79% of r²SCAN+rVV10's value."}, {"quantity": "energy of the highest saddle, from the reactants apart", "eV": {"r²SCAN+rVV10": -0.44, "HSE06-D3(BJ)": -0.5, "optB88-vdW": -0.27, "rev-vdW-DF2": -0.26}, "agreement": "The slab's 4 methods with dispersion agree on the sign, and span 0.24 eV, or 55% of r²SCAN+rVV10's value."}, {"quantity": "reaction energy with all the products on the surface, from the reactants apart", "eV": {"r²SCAN+rVV10": -1.91, "HSE06-D3(BJ)": -2.01, "optB88-vdW": -1.61, "rev-vdW-DF2": -1.55}, "agreement": "The slab's 4 methods with dispersion agree on the sign, and span 0.46 eV, or 24% of r²SCAN+rVV10's value."}], "notes": ["HSE06-D3(BJ)'s values are less sure, since the program warned of the surface before the step, the path's start, the saddle and the path's end (dispersion reference change)."], "states": [{"state": "the path's start", "is": "a minimum", "energy_eV": -0.54, "lengths_Å": {"Si73–Ge56": 3.57, "H75–Si55": 3.06, "Si73–H75": 1.48}, "bonded_neighbours_Å": {"Si55": "Si47 2.32, Si48 2.33, Ge54 2.46", "Ge56": "Si48 2.49, Si51 2.49, Ge41 2.50", "Si73": "H75 1.48, H76 1.49, H74 1.49, Si77 2.35", "H75": "Si73 1.48"}, "loewdin_charges_e": {"Si55": 0.23, "Ge56": -0.19, "Si73": 0.41, "H75": -0.07, "mean of all atoms": 0.04}, "gap_eV": {"r²SCAN+rVV10": 0.64, "HSE06-D3(BJ)": 1.0}, "dipole_e_Å": 0.14, "other_bonds_since_the_reactants": "Si51–H79 formed"}, {"state": "the saddle", "is": "a saddle", "energy_eV": -0.44, "lengths_Å": {"Si73–Ge56": 2.91, "H75–Si55": 1.79, "Si73–H75": 1.65}, "angles_deg": {"H75–Si73–Ge56": 73, "Si73–H75–Si55": 148}, "imaginary_wavenumber_per_cm": 92, "bonded_neighbours_Å": {"Si55": "H75 1.79, Si48 2.34, Si47 2.38, Ge54 2.50", "Ge56": "Si48 2.41, Si51 2.46, Si73 2.91, Ge41 2.50", "Si73": "H74 1.49, H76 1.49, H75 1.65, Si77 2.34, Ge56 2.91", "H75": "Si73 1.65, Si55 1.79"}, "loewdin_charges_e": {"Si55": 0.2, "Ge56": -0.16, "Si73": 0.4, "H75": -0.09, "mean of all atoms": 0.04}, "gap_eV": {"r²SCAN+rVV10": 0.81, "HSE06-D3(BJ)": 1.17}, "dipole_e_Å": 0.07, "other_bonds_since_the_reactants": "Si51–H79 formed"}, {"state": "the path's end", "is": "a minimum", "energy_eV": -1.91, "lengths_Å": {"Si73–Ge56": 2.39, "H75–Si55": 1.5, "Si73–H75": 3.87}, "bonded_neighbours_Å": {"Si55": "H75 1.50, Si48 2.36, Si47 2.36, Ge54 2.54", "Ge56": "Si73 2.39, Si48 2.41, Si51 2.44, Ge41 2.45", "Si73": "H76 1.48, H74 1.49, Si77 2.34, Ge56 2.39", "H75": "Si55 1.50"}, "loewdin_charges_e": {"Si55": 0.14, "Ge56": -0.07, "Si73": 0.3, "H75": -0.06, "mean of all atoms": 0.04}, "gap_eV": {"r²SCAN+rVV10": 0.74, "HSE06-D3(BJ)": 1.09}, "dipole_e_Å": 0.18, "other_bonds_since_the_reactants": "Si51–H79 formed"}], "vibrations_at_its_top": {"method": "r²SCAN+rVV10, harmonic, with imaginary wavenumbers written as negative", "moving_atoms": "H6GeSi4", "zero_point_energy_less_the_reactants_eV": -0.03, "wavenumbers_per_cm": [2212, 2197, 2179, 2142, 1685, 1308, 1092, 937, 897, 848, 778, 727, 615, 576, 550, 472, 429, 408, 377, 360, 347, 340, 312, 217, 204, 179, 173, 131, 128, 114, 73, 64, -85]}, "positions_Å": {"the saddle": "Ge41 4.10 15.11 14.04; Si47 -1.35 9.55 14.04; Si48 1.46 12.36 13.68; Si51 4.89 11.61 14.78; Ge54 2.44 8.84 15.47; Si55 0.68 10.50 14.85; Ge56 3.07 13.19 15.27; Si73 2.01 11.80 17.59; H74 1.69 13.06 18.30; H75 1.01 11.46 16.32; H76 1.39 10.69 18.38; Si77 4.31 11.42 17.74; H78 5.03 12.70 17.94; H79 4.96 10.90 16.39; H80 4.84 10.37 18.65", "the path's end": "Ge41 4.18 15.19 13.93; Si47 -1.31 9.55 13.98; Si48 1.40 12.31 13.81; Si51 4.99 11.59 14.71; Ge54 2.39 8.88 15.55; Si55 0.53 10.54 15.10; Ge56 3.24 13.24 15.07; Si73 3.16 13.21 17.45; H74 3.48 14.52 18.08; H75 0.10 11.08 16.43; H76 1.89 12.69 18.00; Si77 4.91 11.71 17.84; H78 6.22 12.35 18.13; H79 5.19 11.06 16.43; H80 4.70 10.53 18.70"}}, {"sort": "scission of its Si–SiH₃ bond", "equation": "Si₂H₆ → SiH₃* + SiH₃*", "reacting_bonds": {"where_the_path's_search_began": "with the molecule's Si brought to a Ge atom bonded to two Ge and one Si, and its Si to a Si atom bonded to two Ge and one Si, across the bond between those", "bonds_to_form": ["Si73–Ge52", "Si77–Si49"], "bonds_to_break": ["Si73–Si77"], "bonds_free_to_break_or_stay": ["Ge52–Si49"]}, "outcome": "One saddle was found on the path. Another proposed path has a saddle 0.23 eV lower in r²SCAN+rVV10, but was passed over, as its product was poorer or its other stages higher or not found.", "values": [{"quantity": "barrier, from the bound molecule to the highest saddle", "eV": {"r²SCAN+rVV10": 0.71, "HSE06-D3(BJ)": 0.82, "optB88-vdW": 0.85, "rev-vdW-DF2": 0.76}, "agreement": "The slab's 4 methods with dispersion span 0.14 eV, or 20% of r²SCAN+rVV10's value."}, {"quantity": "energy of the highest saddle, from the reactants apart", "eV": {"r²SCAN+rVV10": 0.09, "HSE06-D3(BJ)": 0.0, "optB88-vdW": 0.24, "rev-vdW-DF2": 0.24}, "agreement": "The slab's 4 methods with dispersion span 0.24 eV, about a value near zero."}, {"quantity": "reaction energy with all the products on the surface, from the reactants apart", "eV": {"r²SCAN+rVV10": -2.19, "HSE06-D3(BJ)": -2.36, "optB88-vdW": -1.94, "rev-vdW-DF2": -1.85}, "agreement": "The slab's 4 methods with dispersion agree on the sign, and span 0.51 eV, or 23% of r²SCAN+rVV10's value."}], "notes": ["In the potential, 2 of the 9 paths that were found reached the product with no saddle.", "HSE06-D3(BJ)'s values are less sure, since the program warned of the surface before the step, the path's start, the saddle and the path's end (dispersion reference change)."], "states": [{"state": "the saddle", "is": "a saddle", "energy_eV": 0.09, "lengths_Å": {"Si73–Ge52": 2.56, "Si77–Si49": 2.45, "Si73–Si77": 2.54, "Ge52–Si49": 2.53}, "angles_deg": {"Si77–Si73–Ge52": 79, "Si49–Ge52–Si73": 98, "Si73–Si77–Si49": 101, "Ge52–Si49–Si77": 81}, "imaginary_wavenumber_per_cm": 139, "bonded_neighbours_Å": {"Si49": "H79 1.66, Si42 2.35, Si77 2.45, Ge41 2.40, Ge52 2.53", "Ge52": "Ge44 2.50, Ge45 2.52, Si49 2.53, Si73 2.56", "Si73": "H74 1.49, H76 1.50, H75 1.52, Si77 2.54, Ge52 2.56", "Si77": "H80 1.49, H78 1.49, H79 1.73, Si49 2.45, Si73 2.54"}, "loewdin_charges_e": {"Si49": 0.16, "Ge52": 0.03, "Si73": 0.38, "Si77": 0.34, "mean of all atoms": 0.04}, "gap_eV": {"r²SCAN+rVV10": 0.71, "HSE06-D3(BJ)": 1.02}, "dipole_e_Å": -0.1, "other_bonds_since_the_reactants": "Si49–H79 formed"}, {"state": "the path's end", "is": "a minimum", "energy_eV": -2.19, "lengths_Å": {"Si73–Ge52": 2.37, "Si77–Si49": 2.34, "Si73–Si77": 4.22, "Ge52–Si49": 2.45}, "bonded_neighbours_Å": {"Si49": "Si77 2.34, Si42 2.37, Ge41 2.42, Ge52 2.45", "Ge52": "Si73 2.37, Si49 2.45, Ge44 2.46, Ge45 2.47", "Si73": "H75 1.49, H74 1.49, H76 1.49, Ge52 2.37", "Si77": "H80 1.49, H78 1.49, H79 1.49, Si49 2.34"}, "loewdin_charges_e": {"Si49": 0.05, "Ge52": -0.02, "Si73": 0.44, "Si77": 0.4, "mean of all atoms": 0.04}, "gap_eV": {"r²SCAN+rVV10": 0.67, "HSE06-D3(BJ)": 1.04}, "dipole_e_Å": -0.12}]}, {"sort": "a reaction in which its Si–Si bond parts", "equation": "Si₂H₆ → SiH₃* + SiH₃*", "reacting_bonds": {"where_the_path's_search_began": "as in a pose that reacted while it was relaxed", "bonds_to_form": ["Si77–Ge54", "Si73–Si55"], "bonds_to_break": ["Si73–Si77"]}, "outcome": "One saddle was found on the path.", "values": [{"quantity": "barrier, from the bound molecule to the highest saddle", "eV": {"r²SCAN+rVV10": 0.74, "HSE06-D3(BJ)": 0.83, "optB88-vdW": 0.84, "rev-vdW-DF2": 0.77}, "agreement": "The slab's 4 methods with dispersion span 0.10 eV, or 14% of r²SCAN+rVV10's value."}, {"quantity": "energy of the highest saddle, from the reactants apart", "eV": {"r²SCAN+rVV10": 0.11, "HSE06-D3(BJ)": 0.01, "optB88-vdW": 0.23, "rev-vdW-DF2": 0.24}, "agreement": "The slab's 4 methods with dispersion agree on the sign, and span 0.23 eV, or 209% of r²SCAN+rVV10's value."}, {"quantity": "reaction energy with all the products on the surface, from the reactants apart", "eV": {"r²SCAN+rVV10": -2.2, "HSE06-D3(BJ)": -2.39, "optB88-vdW": -1.98, "rev-vdW-DF2": -1.89}, "agreement": "The slab's 4 methods with dispersion agree on the sign, and span 0.50 eV, or 23% of r²SCAN+rVV10's value."}], "notes": ["Where two minima follow each other on the path, the saddle between them wasn't located. They can differ in conformation or in bonding.", "HSE06-D3(BJ)'s values are less sure, since the program warned of the surface before the step, the path's start, the saddle and the path's end (dispersion reference change)."], "states": [{"state": "the saddle", "is": "a saddle", "energy_eV": 0.11, "lengths_Å": {"Si77–Ge54": 2.57, "Si73–Si55": 2.46, "Si73–Si77": 2.54}, "angles_deg": {"Si73–Si77–Ge54": 80, "Si77–Si73–Si55": 99}, "imaginary_wavenumber_per_cm": 183, "bonded_neighbours_Å": {"Ge54": "Si43 2.47, Si55 2.53, Si77 2.57, Ge46 2.50", "Si55": "H74 1.67, Si47 2.35, Si48 2.36, Si73 2.46, Ge54 2.53", "Si73": "H75 1.48, H76 1.49, H74 1.72, Si55 2.46, Si77 2.54", "Si77": "H80 1.49, H79 1.50, H78 1.52, Si73 2.54, Ge54 2.57"}, "loewdin_charges_e": {"Ge54": 0.0, "Si55": 0.14, "Si73": 0.34, "Si77": 0.38, "mean of all atoms": 0.04}, "gap_eV": {"r²SCAN+rVV10": 0.74, "HSE06-D3(BJ)": 1.08}, "dipole_e_Å": -0.12, "other_bonds_since_the_reactants": "Si55–H74 formed"}, {"state": "the path's end", "is": "a minimum", "energy_eV": -2.2, "lengths_Å": {"Si77–Ge54": 2.37, "Si73–Si55": 2.34, "Si73–Si77": 4.27}, "bonded_neighbours_Å": {"Ge54": "Si77 2.37, Si43 2.42, Si55 2.46, Ge46 2.46", "Si55": "Si73 2.34, Si47 2.37, Si48 2.37, Ge54 2.46", "Si73": "H75 1.49, H76 1.49, H74 1.49, Si55 2.34", "Si77": "H80 1.49, H78 1.49, H79 1.49, Ge54 2.37"}, "loewdin_charges_e": {"Ge54": -0.04, "Si55": 0.03, "Si73": 0.4, "Si77": 0.44, "mean of all atoms": 0.04}, "gap_eV": {"r²SCAN+rVV10": 0.69, "HSE06-D3(BJ)": 1.06}, "dipole_e_Å": -0.12}]}], "rates": {"about": "Rates are by transition-state theory, from each named method's energies on r²SCAN+rVV10's structures, with a value for each temperature. The spread is the range of the methods' logarithms. rev-vdW-DF2 and optB88-vdW are close kin, so their agreement shows little. Gases are ideal, with their translation, rigid rotation, symmetry number and spin. Calculated vibrations are r²SCAN+rVV10's harmonic ones, of the whole molecule and of the surface's light atoms that it engages. A small imaginary one counts as real, and any under 50 cm⁻¹ is raised to that. Estimated vibrations come from a rule of ours, which turns a gas's rigid motions into soft vibrations and is fitted to calculated ones, so their prefactors are only typical ones. On 919 calculated states, most of them outside that fit, it misses the free energy's thermal part by 12% on average (about 13-fold in a rate at 280 °C), and by far more with bulky ligands, so it's shifted to match a like calculated state where there is one. Every site is taken to cover 0.2 nm², to match the calculated one, to ignore its neighbours and to trap each molecule that strikes it while it's empty. Desorption follows from that by detailed balance. “At once” marks a constant over kT/h, about 10¹³ s⁻¹, where this theory fails and no spread is given. A reaction's rate is how fast an unreacted site is converted for good, if that were its only reaction. A product can fall back until its by-product leaves, or until a further step uses it up, which is assumed to take a second. Only the time that a site spends unreacted is counted, so a rate can exceed that step's. The rate includes the wait for a molecule, so it can't exceed the collisions, and methods that all reach that limit may still differ on the barrier. Tunnelling, other conformers and a weakly bound molecule's free gliding are left out, so the spread isn't the whole error. These are single steps on an ideal face, and not rates of growth.", "celsius": [150, 250, 350, 450], "gas_pressure_Pa": 10, "log10_collisions_with_a_site_per_second": [4.5, 4.5, 4.4, 4.4], "the_whole_molecule": {"vibrations": "calculated", "entropy_of_adsorption_J_per_mol_K_at_250_C_and_1_bar": -145, "desorption": {"log10_prefactor_per_second_at_250_C": 15.8, "arrhenius_activation_energy_eV_at_250_C": {"r²SCAN+rVV10": 0.54, "rev-vdW-DF2": 0.44, "optB88-vdW": 0.52, "HSE06-D3(BJ)": 0.73}, "log10_rate_constant_per_second": {"r²SCAN+rVV10": [9.4, 10.6, 11.5, 12.0], "rev-vdW-DF2": [10.6, 11.6, 12.3, 12.7], "optB88-vdW": [9.6, 10.8, 11.6, 12.1], "HSE06-D3(BJ)": [7.1, 8.8, 9.9, 10.7], "spread": [3.5, 2.8, 2.4, 2.0]}}, "log10_share_of_sites_taken_if_it_did_not_react": {"r²SCAN+rVV10": [-4.9, -6.2, -7.0, -7.6], "rev-vdW-DF2": [-6.1, -7.1, -7.8, -8.3], "optB88-vdW": [-5.1, -6.3, -7.2, -7.8], "HSE06-D3(BJ)": [-2.6, -4.3, -5.5, -6.3], "spread": [3.5, 2.8, 2.3, 2.0]}}, "reactions": [{"equation": "Si₂H₆ → SiH₂(SiH₃)* + H*", "note": "By r²SCAN+rVV10 at 350 °C its product mostly falls back, so its rate rests on the assumed further step, and would be higher if that is quicker.", "vibrations": "calculated", "over_its_transition_state_from_the_bound_molecule": {"log10_prefactor_per_second_at_250_C": 11.3, "arrhenius_activation_energy_eV_at_250_C": {"r²SCAN+rVV10": 0.13, "rev-vdW-DF2": 0.21, "optB88-vdW": 0.28, "HSE06-D3(BJ)": 0.26}, "log10_rate_constant_per_second": {"r²SCAN+rVV10": [9.7, 10.0, 10.2, 10.4], "rev-vdW-DF2": [8.7, 9.2, 9.5, 9.8], "optB88-vdW": [8.0, 8.6, 9.0, 9.3], "HSE06-D3(BJ)": [8.1, 8.7, 9.1, 9.4], "spread": [1.7, 1.4, 1.2, 1.1]}}, "log10_reverse_rate_constant_per_second": {"r²SCAN+rVV10": [-5.0, -1.7, 0.5, 2.1], "rev-vdW-DF2": [-2.9, 0.0, 1.9, 3.3], "optB88-vdW": [-3.4, -0.4, 1.6, 3.0], "HSE06-D3(BJ)": [-5.5, -2.1, 0.2, 1.8], "spread": [2.6, 2.1, 1.7, 1.5]}, "log10_rate_of_first_reaching_its_product_per_site_per_second": {"r²SCAN+rVV10": [4.3, 3.7, 3.2, 2.7], "rev-vdW-DF2": [2.7, 2.1, 1.7, 1.5], "optB88-vdW": [2.9, 2.2, 1.8, 1.6], "HSE06-D3(BJ)": [4.5, 4.1, 3.6, 3.1], "spread": [1.8, 2.0, 1.9, 1.6]}, "log10_rate_per_site_per_second_if_it_were_the_only_reaction": {"r²SCAN+rVV10": [4.3, 3.7, 2.6, 0.6], "rev-vdW-DF2": [2.7, 1.8, -0.2, -1.9], "optB88-vdW": [2.9, 2.1, 0.3, -1.5], "HSE06-D3(BJ)": [4.5, 4.1, 3.2, 1.3], "spread": [1.8, 2.3, 3.4, 3.2]}}, {"equation": "Si₂H₆ → SiH₃* + SiH₃*", "vibrations": "calculated and estimated", "over_its_transition_state_from_the_bound_molecule": {"log10_prefactor_per_second_at_250_C": 11.3, "log10_rate_constant_per_second": {"r²SCAN+rVV10": [3.5, 5.0, 6.0, 6.7], "rev-vdW-DF2": [2.9, 4.5, 5.6, 6.4], "optB88-vdW": [1.9, 3.7, 4.9, 5.8], "HSE06-D3(BJ)": [2.2, 3.9, 5.1, 5.9], "spread": [1.6, 1.3, 1.1, 0.9]}}, "log10_rate_per_site_per_second_if_it_were_the_only_reaction": {"r²SCAN+rVV10": [-1.4, -1.2, -1.1, -0.9], "rev-vdW-DF2": [-3.2, -2.7, -2.3, -2.0], "optB88-vdW": [-3.2, -2.6, -2.3, -2.0], "HSE06-D3(BJ)": [-0.4, -0.4, -0.4, -0.3], "spread": [2.8, 2.3, 1.9, 1.7]}}, {"equation": "Si₂H₆ → SiH₃* + SiH₃*", "vibrations": "calculated and estimated", "over_its_transition_state_from_the_bound_molecule": {"log10_prefactor_per_second_at_250_C": 11.3, "log10_rate_constant_per_second": {"r²SCAN+rVV10": [3.2, 4.7, 5.8, 6.5], "rev-vdW-DF2": [2.8, 4.4, 5.5, 6.3], "optB88-vdW": [1.9, 3.7, 4.9, 5.8], "HSE06-D3(BJ)": [2.1, 3.9, 5.0, 5.9], "spread": [1.3, 1.0, 0.9, 0.7]}}, "log10_rate_per_site_per_second_if_it_were_the_only_reaction": {"r²SCAN+rVV10": [-1.7, -1.4, -1.2, -1.1], "rev-vdW-DF2": [-3.2, -2.7, -2.3, -2.0], "optB88-vdW": [-3.2, -2.6, -2.3, -2.0], "HSE06-D3(BJ)": [-0.5, -0.5, -0.4, -0.4], "spread": [2.7, 2.2, 1.9, 1.6]}}]}, "run_times": ["placing of the adsorbate's starts, by geometry alone: 3 s on 4 vCPUs (AMD EPYC).", "relaxations with a learned potential, and not DFT, 2 runs (80 atoms): 1 to 20 s each on one shared H100.", "anneals by molecular dynamics, and relaxations with a learned potential, and not DFT, 4 runs (80 atoms): 10 to 61 s each on one shared H100.", "search for poses with the learned potential PET-MAD-S 1.6.0 and D3 (80 atoms): 833 s on 16 vCPUs (AMD EPYC).", "r²SCAN+rVV10 relaxation, with the learned potential PET-MAD choosing the steps, 16 runs (72 to 80 atoms): 37 to 658 s each on 16 vCPUs (AMD EPYC, Intel Xeon).", "r²SCAN+rVV10 single point, with a search for lower electronic states, 20 runs (72 to 80 atoms): 105 to 358 s each on 16 vCPUs (AMD EPYC, Intel Xeon).", "r²SCAN+rVV10 relaxation of a molecule in the DFT code, with the learned potential PET-MAD choosing the steps (8 atoms): 16 s on 8 vCPUs (AMD EPYC).", "r²SCAN+rVV10 single point of a molecule in the DFT code, with a search for lower electronic states (8 atoms): 19 s on 8 vCPUs (AMD EPYC).", "search for the step's paths with the learned potential PET-MAD and D3(BJ), 2 runs (80 atoms): 2,557 to 4,293 s each on 16 vCPUs (AMD EPYC).", "first guesses at the step's saddles with the learned potential PET-MAD and D3(BJ), 2 runs (80 atoms): 162 to 171 s each on 16 vCPUs (Intel Xeon).", "searches for saddles and their ends with a learned potential, and not DFT, 6 runs (80 atoms): 22 to 532 s each on one shared H100.", "turning groups about their bonds, with no energies, 2 runs: 2 to 4 s each on 4 vCPUs (AMD EPYC).", "checks of the proposed structures with the learned potential PET-MAD and D3(BJ), 2 runs (80 atoms): 54 to 100 s each on 8 vCPUs (AMD EPYC).", "r²SCAN+rVV10 search for saddles and their ends in the DFT code, with the learned potential PET-MAD choosing the steps, 4 runs (80 atoms): 245 to 1,426 s each on 32 vCPUs (AMD EPYC, Intel Xeon).", "rev-vdW-DF2 single point of a molecule in the DFT code, with a search for lower electronic states (8 atoms): 16 s on 8 vCPUs (AMD EPYC).", "optB88-vdW single point of a molecule in the DFT code, with a search for lower electronic states (8 atoms): 16 s on 8 vCPUs (AMD EPYC).", "HSE06-D3(BJ) single point of a molecule in the DFT code, with a search for lower electronic states (8 atoms): 38 s on 8 vCPUs (Intel Xeon).", "rev-vdW-DF2 single point, with a search for lower electronic states, 2 runs (72 to 80 atoms): 76 to 91 s each on 16 vCPUs (AMD EPYC).", "optB88-vdW single point, with a search for lower electronic states, 2 runs (72 to 80 atoms): 102 to 403 s each on 16 vCPUs (AMD EPYC, Intel Xeon).", "HSE06-D3(BJ) single point, with a search for lower electronic states, 2 runs (72 to 80 atoms): 465 to 1,092 s each on 16 vCPUs (AMD EPYC, Intel Xeon).", "rev-vdW-DF2 single points on 3 structures in the DFT code, with a search for lower electronic states, 3 runs (80 atoms): 334 to 650 s each on 16 vCPUs (AMD EPYC, Intel Xeon).", "optB88-vdW single points on 3 structures in the DFT code, with a search for lower electronic states, 3 runs (80 atoms): 256 to 848 s each on 16 vCPUs (AMD EPYC, Intel Xeon).", "HSE06-D3(BJ) single points on 3 structures in the DFT code, with a search for lower electronic states, 3 runs (80 atoms): 1,241 to 1,507 s each on 16 vCPUs (AMD EPYC).", "r²SCAN+rVV10 force constants by finite differences in the DFT code, 6 runs (72 to 80 atoms): 123 to 1,869 s each on 16 vCPUs (AMD EPYC, Intel Xeon).", "r²SCAN+rVV10 force constants by finite differences in the DFT code (8 atoms): 207 s on 8 vCPUs (AMD EPYC)."]}